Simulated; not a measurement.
{"formula": "Y4ScRh5", "space_group": "P4/mmm", "property": "relaxed structure and formation energy", "method": {"name": "r²SCAN", "program": "dft", "known_error": "On alloys and other crystals with few anions or none in our tests, it missed measured formation enthalpies by 0.05 eV per atom and volumes by 1.5% on average. Its competing phases and elements may have used any of our builds. Put on one zero, their energies agreed within 0.13 meV per atom in nine of ten, but about one magnetic run in fifty ended in another state."}, "notes": ["A learned potential took the relaxation's first steps, and DFT finished it. No distortion of lower symmetry was looked for, except any that an order of spins or orbitals brings, so the crystal may be unstable against one.", "The hull is built from a list of measured and predicted phases of these elements, in the same method. Most of those were relaxed by a learned potential and then loosely by DFT, which in a few left the potential's cell as it was.", "In our tests the cohesive energies of 22 transition metals missed by 0.4 eV per atom on average, and a compound carries its elements' errors in proportion.", "The states at the Fermi level are averaged over about 0.1 eV.", "A label such as Y1 counts that element's sites, in the structure's order.", "The formation energy is relative to hcp Y (ferromagnetic in r²SCAN, unlike the real metal; the moments lower that metal by about 40 meV per Y atom), hcp Sc (ferromagnetic in r²SCAN, unlike the real metal; the moments lower that metal by about 40 meV per Sc atom) and fcc Rh.", "Our list of phases has no other structure of this formula, so none was compared."], "values": {"formation_energy_eV_per_atom": -0.896, "energy_above_hull_meV_per_atom": 18, "cohesive_energy_eV_per_atom": 5.67, "band_gap_eV": 0.0, "states_at_fermi_level_per_eV_per_atom": 0.41, "unenhanced_sommerfeld_coefficient_mJ_per_K2_per_mol_of_atoms": 0.97, "density_g_per_cm3": 7.9, "volume_Å3_per_atom": 19.24, "magnetic_order": "none", "dimensions_of_bonding": 3, "is_polar": false, "nearest_neighbours_Å": {"Sc–Rh": 2.83, "Y–Rh": 2.94}, "neighbours": {"Y1": "8 Rh (4 at 2.94 and 4 at 2.97 Å), 1 Sc at 3.31 Å and 5 Y (4 at 3.36 and 1 at 3.48 Å)", "Y2": "8 Rh (4 at 2.94 and 4 at 2.95 Å) and 6 Y (4 at 3.36 and 2 at 3.48 Å)", "Sc": "8 Rh at 2.83 Å, 2 Y at 3.31 Å and 4 Sc at 3.36 Å", "Rh1": "8 Y at 2.94 Å and 4 Rh at 3.36 Å", "Rh2": "4 Sc at 2.83 Å, 4 Y at 2.97 Å and 5 Rh (1 at 3.06 and 4 at 3.36 Å)", "Rh3": "8 Y (4 at 2.94 and 4 at 2.95 Å) and 4 Rh at 3.36 Å"}, "lowest_mixture_of_other_formulas": [{"formula": "YRh", "space_group": "Pm-3m", "share_of_atoms": 0.8, "formation_energy_eV_per_atom": -0.874, "structure_is_from": "the Materials Project"}, {"formula": "ScRh", "space_group": "Pm-3m", "share_of_atoms": 0.2, "formation_energy_eV_per_atom": -1.075, "structure_is_from": "the Materials Project"}], "energy_above_that_mixture_meV_per_atom": 18}, "structure": {"cell": {"a": 3.359, "c": 17.05}, "sites": [["Y", "2g", 0, 0, 0.194], ["Y", "2g", 0, 0, 0.3979], ["Sc", "1a", 0, 0, 0], ["Rh", "1d", 0.5, 0.5, 0.5], ["Rh", "2h", 0.5, 0.5, 0.0897], ["Rh", "2h", 0.5, 0.5, 0.2955]], "relaxed_in": "r²SCAN", "before_relaxation": {"source": "a calculated one from the Alexandria database", "space_group": "P4/mmm", "cell": {"a": 3.35, "c": 17.461}, "sites": [["Y", "2g", 0, 0, 0.1936], ["Y", "2g", 0, 0, 0.3977], ["Sc", "1a", 0, 0, 0], ["Rh", "1d", 0.5, 0.5, 0.5], ["Rh", "2h", 0.5, 0.5, 0.0893], ["Rh", "2h", 0.5, 0.5, 0.2952]]}}, "notes_on_the_results": {"notes": ["The relaxed crystal is itself among the listed phases, one from Alexandria.", "No lower state came from starting with parallel or opposed spins."]}, "run_times": {"relaxation_and_ground_state": ["The learned potential PET-MAD, first guess at the structure, which DFT may not use (10 atoms): 12 s on 4 vCPUs (AMD EPYC).", "r²SCAN single point, 13 runs: from 10 s (10 atoms, 162 k-points, light settings) to 38 s (10 atoms, 162 k-points, spin-polarised, light settings) on 4 vCPUs, summing to 5.0 min.", "r²SCAN single point (20 atoms, 98 k-points, spin-polarised, light settings): 16 s on 16 vCPUs (AMD EPYC).", "r²SCAN relaxation (10 atoms, 256 k-points, 5 steps): 12 s on 16 vCPUs (AMD EPYC).", "r²SCAN single point with band energies (10 atoms, 256 k-points, bands at 141 k-points): 9 s on 16 vCPUs (AMD EPYC).", "Together these used 31 vCPU-minutes."]}}